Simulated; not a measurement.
{"formula": "La2Pd3Sb", "space_group": "P6_3/mmc", "property": "optical response and colour of a metal", "method": {"name": "r²SCAN", "program": "dft", "known_error": "In our tests on 21 metals, its reflectance near 633 nm missed the measured one by 4 percentage points in the median, but by 19 to 28 in copper, TiN and AuAl₂, and in an earlier test by 38 in VN."}, "notes": ["The spectrum is that of independent particles, without local fields or spin–orbit coupling. The free electrons' damping isn't calculated, but taken as 0.1 eV. The transitions between bands are smeared by 0.1 eV, and their lifetimes, which would smooth peaks and dips, are left out.", "A reflectance is a flat surface's at normal incidence, and the colour is that of its mirror reflection in daylight. They and ε are means over polarisations. The film is free-standing and has that mean ε, and the sunlight is AM1.5G. The sphere is far smaller than the wavelength, and a value for a range is a mean over photon energy.", "r²SCAN misplaces the f levels of La, so the transitions from or to them are unreliable.", "The lowest plasmon is taken as the first energy at which ε₁ rises through zero with an ε₂ under 2, or under 5 if that zero is sharp. The strongest peak of energy loss can lie far higher. Over 8 eV ε₁ often grazes zero, so the plasmon can be many eV wide, and another zero could have counted. Its energy hasn't been tested against measurement."], "values": {"unscreened_plasma_energy_of_free_electrons_eV": 2.12, "least_unscreened_plasma_energy_over_polarisations_eV": 0.5, "polarisation_of_plasmon_and_onset": "across c", "lowest_plasmon_eV": 10.77, "interband_onset_eV": null, "reflectance_percent": {"450 nm": 52, "550 nm": 52, "633 nm": 56, "650 nm": 56}, "permittivity_at_633_nm": {"ε1": 6.5, "ε2": 28}, "interband_ε2": {"0.5 eV": 5.6, "0.75 eV": 8.4, "1 eV": 7.6, "1.25 eV": 22, "1.5 eV": 21, "2 eV": 27, "3 eV": 13, "5 eV": 7.5}, "colour_CIELAB": {"L*": 78, "a*": 0, "b*": 2, "C*": 2}, "sunlight_absorbed_by_an_opaque_piece_percent": 49, "daylight_through_a_10_nm_film_percent": 19, "width_of_hyperbolic_range_eV": 0.1, "absorption_of_a_small_sphere_in_water_um2_per_um3": {"400 to 700 nm": 14, "700 to 1350 nm": 2.6}, "mean_interband_ε2_from_800_to_2500_nm": 13}, "structure": {"cell": {"a": 4.578, "c": 15.978}, "sites": [["La", "4e", 0, 0, 0.1187], ["Pd", "2c", "1/3", "2/3", 0.25], ["Pd", "4f", "1/3", "2/3", 0.5002], ["Sb", "2d", "1/3", "2/3", 0.75]], "relaxed_in": "r²SCAN", "starting_structure": "a calculated one from the Alexandria database"}, "ground_state": {"method": "r²SCAN", "program": "dft", "energy_above_hull_meV_per_atom": 67, "magnetic_order": "none"}, "notes_on_the_results": {"notes": ["The free electrons' plasma energy is 2.12 eV (2.6 across c and 0.5 along c). The plasmon is given for light polarised across c, where the crystal conducts best. That polarisation's ε₁ first rises through zero at 0.48 eV, but with an ε₂ of 11 that is too damped to count as a plasmon. The lowest zero that is sharp, or has little loss, is the plasmon at 10.77 eV.", "Up to 8 eV, the mean ε₂ of the transitions between bands has a local peak of 30 at 1.9 eV. For light polarised across c, the ε₂ of the transitions between bands is already over 1 at 0.3 eV, the lowest energy that is looked at, so no onset is given. A clear window, in which it stays under 1 just above the plasmon, is looked for only where the plasmon lies under 5 eV.", "At 633 nm, depending on the polarisation, it reflects 58% across c and 51% along c, a contrast of 6 points by the unrounded values.", "The absorption of a small sphere of it in water has no strong, clear peak between 0.5 and 5 eV, but rises to 68 μm² per μm³ by 5 eV. The sphere's plasmon needs ε₁ near −3.5 and a small ε₂.", "From 0.3 eV, the lowest energy that is looked at, to 0.40 eV the crystal is hyperbolic: ε₁ is negative for one polarisation and positive for another, and in both larger in size than ε₂. The loss matters least at 0.30 eV, where ε is −44 + 29i across c and 24 + 1.3i along c. Its upper end is set by the negative ε₁, and just beyond it ε is −12 + 13i across c."]}, "run_times": {"this_property": ["r²SCAN single point with independent-particle optics (12 atoms, 300 k-points, 251 bands, k·p interpolation between the k-points): 3.4 min on 4 vCPUs (AMD EPYC)."]}}